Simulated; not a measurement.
{"formula": "Ba2SnTe3", "space_group": "P-3m1", "property": "lattice thermal conductivity", "of": {"temperature_K": 600}, "method": {"name": "the phonons' Boltzmann equation with three-phonon, four-phonon and isotope scattering, and wave-like tunnelling between branches, on forces from r²SCAN+rVV10", "program": "The DFT code, phono3py 4.13 and FourPhonon 1.3, with our own scripts for the force constants", "known_error": "In our tests near 300 K, some in PBEsol, crystals that were too anharmonic for this method or had imaginary modes came out at 0.3 to 4 times the measured value."}, "notes": ["The crystal is taken as perfectly ordered, and any mixing of its elements on one kind of site, as in a solid solution, would usually lower the conductivity, and greatly if their masses differ widely.", "An element's sites are numbered in the order in which the structure lists them.", "Wavevectors q are in the reciprocal axes of the conventional cell.", "The values leave out spin–orbit coupling.", "The remaining notes are on the crystal's structure and ground state.", "The gap in r²SCAN+rVV10 is typically 20 to 30% too narrow, by our tests.", "With spin–orbit coupling a gap in r²SCAN+rVV10 is usually too narrow, so it needn't be nearer the real one than the gap without."], "caution": "Some of these results are doubtful; see the notes after them.", "values": {"conductivity_W_per_m_K": null}, "structure": {"cell": {"a": 4.808, "c": 11.817}, "sites": [["Ba", "2d", "1/3", "2/3", 0.3235], ["Sn", "1a", 0, 0, 0], ["Te", "1b", 0, 0, 0.5], ["Te", "2d", "1/3", "2/3", 0.8535]], "relaxed_in": "r²SCAN+rVV10", "starting_structure": "a calculated one from the Open Quantum Materials Database"}, "ground_state": {"method": "r²SCAN+rVV10", "program": "dft", "energy_above_hull_meV_per_atom": 55, "magnetic_order": "none"}, "notes_on_the_results": {"notes": ["The conductivity isn't settled, since in displacements as large as thermal motion's at 600 K the cubic forces are 32.1% of the harmonic ones, and we trust force constants of the lattice at rest only up to 30%. The fitted force constants give no imaginary phonon.", "Its phonons' widths are on average 32.8% of their frequencies, counting none as over 100%, where we trust this perturbation theory only up to 8%. Without four-phonon scattering, whose calculated rates are unsure once they are so high, the mean width would be 16.6%. The solution itself came to 0.38 W/(m K), as a mean over directions. That and the figures below may be far off, and count as no values. In our tests, crystals that were too anharmonic mostly came out at 0.4 to 0.9 times their measured conductivities, but CuI at 4 times. The force constants were fitted to the forces in 124 randomly displaced supercells, with Born charges found by perturbation theory with r²SCAN.", "By direction, the solution came to 0.38 W/(m K) in the plane of a and b, and 0.39 along c.", "The heat capacity is 1.05 MJ/(m³ K). In displacements as large as classical thermal motion's, the cubic forces are 32% of the harmonic ones. The strongest bonds set that figure, which says little of a loosely held atom. Over all the modes, most of which carry little heat, the phonons' widths are on average 32.8% of their frequencies, and would be 16.6% without four-phonon scattering. Four-phonon collisions make 40% of the scattering of those that carry the heat.", "Half of the heat is carried by phonons below 43 cm⁻¹, and nine tenths below 103, in a spectrum that reaches 143. Half is carried by free paths of over 0.88 nm, in modes that hold 4.0% of the heat capacity. Half is carried by phonons that are faster than 1.6 km/s, and half by those that live longer than 0.60 ps. These medians follow whichever modes still carry the heat, so more scattering can raise them.", "By frequency, in steps of 20 cm⁻¹ from zero, the shares of the heat are 30, 16, 21, 12, 11 and 9%, with 3% above 120. By branch, counted from the lowest at each wavevector, the first 6 carry 17, 15, 17, 6, 7 and 4%, and the other 12 together 33%.", "These are the 8 modes with the largest shares of the heat on this mesh of 2,023 wavevectors, each with its number of equivalent wavevectors, its frequency, speed and lifetime, and their joint share: branch 2 at q = (1/17, 0, 0), ×6, 10 cm⁻¹, 2.6 km/s, 13 ps, 5.0%; branch 3 at q = (1/17, 0, 0), ×6, 16 cm⁻¹, 3.8 km/s, 4.3 ps, 3.5%; branch 1 at q = (0, 1/17, 1/7), ×6, 10 cm⁻¹, 2.4 km/s, 10 ps, 2.7%; branch 3 at q = (0, 0, 1/7), ×2, 13 cm⁻¹, 3.1 km/s, 16 ps, 2.6%; branch 1 at q = (1/17, 0, 0), ×6, 9 cm⁻¹, 2.4 km/s, 8.2 ps, 2.6%; branch 1 at q = (1/17, 0, 1/7), ×6, 9 cm⁻¹, 1.4 km/s, 23 ps, 2.1%; branch 1 at q = (1/17, 1/17, 1/7), ×12, 15 cm⁻¹, 2.4 km/s, 4.1 ps, 1.8%; branch 3 at q = (0, 1/17, 1/7), ×6, 20 cm⁻¹, 3.3 km/s, 3.2 ps, 1.6%. The modes nearest Γ also stand for the longer waves that the mesh misses, so their shares, and those of the lowest frequencies, depend on the mesh. The four-phonon rates are sampled at random, so the lifetime and share of a mode that is scattered mostly that way can be far off.", "It would be 48% higher without four-phonon scattering, the same with one isotope of each element, and the same by relaxation times, which treat every collision as resisting the flow. Tunnelling between modes gives 54% of it, or 0.21 W/(m K), which is left out of the shares of the heat above. Our own correction for the longest sound waves, which phono3py's mesh samples poorly, gives 4% of the conductivity. In grains of 100 nm, whose walls scatter every phonon, it is 0.37 W/(m K), or 97% as much. That includes 0.21 W/(m K) of tunnelling, which was calculated again with the walls' scattering added to the modes' widths. Of the heat in those grains, tunnelling aside, half is carried below 46 cm⁻¹ and nine tenths below 105, and the lowest three branches carry 46%. Tunnelling isn't calculated again for the mean values without four-phonon scattering and with one isotope of each element, but is held at 0.21 W/(m K).", "By the fitted force constants, the lowest optical mode at Γ is 33 cm⁻¹, moving the atoms mostly perpendicular to c, with 80% of its kinetic energy on Sn and 11% on Ba; and the lowest mode of the waves that double the cell, at M, is 25 cm⁻¹, with 46% of its kinetic energy on Te (34% on Te2 and 12% on Te1), 30% on Sn and 24% on Ba. Under 40 cm⁻¹ the fit can be off by tens of cm⁻¹, and can hide a weak instability. A mode can be low because its atoms are heavy, so these shares needn't show which atom is held most loosely.", "At 600 K its phonons are strongly damped. Heat then also shifts their frequencies, which is left out, and can change the value by a third or more.", "A separate calculation of its harmonic spectrum, by frozen waves, found no imaginary mode at its own wavevectors."]}, "run_times": {"this_property": ["Drawing of randomly displaced supercells: 1 s on 4 vCPUs (AMD EPYC).", "r²SCAN+rVV10 single point, 124 runs: from 6 s (24 atoms, 8 k-points) to 32 s (30 atoms, 20 k-points) on 16 vCPUs, summing to 30 min.", "r²SCAN+rVV10 single point, 4 runs (18 atoms, 2×2×2 k-mesh): 22 to 28 s each on 4 vCPUs (Intel Xeon), summing to 1.8 min.", "r²SCAN DFPT permittivity and Born charges with their ground state (6 atoms, 72 k-points, further k-points of its own for the field's response): 51 s on 4 vCPUs (Intel Xeon).", "phono3py and FourPhonon, phonon Boltzmann transport with three-phonon scattering and randomly sampled four-phonon processes, after a fit of force constants to given forces (6 atoms, 2,023 three-phonon q-points): 2.7 min on 16 vCPUs (Intel Xeon).", "Together these used 8.8 vCPU-hours."]}}